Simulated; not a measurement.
{"film": "Ir", "face": "Ir(211)", "precursor": "Ir(acac)3", "co_reactants": ["Si2H6"], "abbreviations": {"Hacac": "acetylacetone (enol), C5H8O2", "acac": "acetylacetonate, C5H7O2"}, "about": "A calculated cycle of thermal atomic layer deposition (ALD), in growth on one face of the film itself, so it says nothing of nucleation on another material. Its values are calculated, and use a measurement only where they say so. The precursor and the process may never have been tried, and volatility wasn't calculated. * marks an adsorbed species, (g) a gas and (s) a solid. Formulas show which atoms are joined, and no multiple bonds.", "caveat": "In rev-vdW-DF2's tests of this slab with Cl, CO and an adatom, a finer k-mesh than the energies' moved an energy of adsorption by up to 0.008 eV (0.4%), a wider cell (where the site was the same) by 0.009 eV (0.5%), and more held layers by 0.02 eV (1.2%), where the percentages are of those energies' mean size.", "series": ["Thermal ALD on Ir(211) with Si2H6, in which the metal's precursor changes", "Thermal ALD on Ir(211) from Ir(acac)3, in which the co-reactant changes", "Thermal ALD from Ir(acac)3 and Si2H6, in which the film or its face changes"], "conditions": "Ir(acac)3 at 10 Pa for 2 s, then Si2H6 at 100 Pa for 10 s, each followed by 5 s in vacuum.", "method": {"slab": "The slab was cut from the crystal at rev-vdW-DF2's lattice (a = 3.859 Å), and is 8.5 Å thick, with its lowest 50% of atoms held. It has (111) terraces three atoms wide, between (100) steps.", "dft": "Plane-wave PAW DFT in our DFT code. Each adsorbed fragment and each step was calculated alone on a slab about 11 to 14 Å wide. Learned potentials proposed poses and paths, and rev-vdW-DF2 gave the structures and the adsorbates' harmonic vibrations. r²SCAN+rVV10, optB88-vdW and RPBE are single points on those. optB88-vdW is close kin to rev-vdW-DF2, so their agreement shows little. RPBE has no dispersion, and can leave a molecule unbound on those structures, which acts as a false barrier to its landing, so its kinetics means little for bulky precursors.", "network": "The steps were listed by rule: the loss of each ligand, the scissions of small fragments, chosen transfers of H and of ligands, and the ways to volatile products. A step outside that list may be faster. A metal complex or silane that any of our cycles doses is taken only in the pose in which it lands, even where a step makes it on the face. Some have a form that is lower by 0.2 to about 2 eV, so such a step can be far too slow. A larger ligand breaks down only by the one or two routes that a rough search with the learned potential PET-MAD found easiest, and takes H in one order. That choice matters: for one Ru precursor, adding other cycles' carbon fragments cut the growth 7 to 600 times, and the precursor's own deposition thousands of times.", "rates": "Harmonic transition-state theory, on the adsorbates' own modes less a saddle's lowest, with those under 50 cm⁻¹ raised to that, and ideal gases with their full entropy. There's no tunnelling, and equivalent paths count once. Diffusion and a molecule's landing in its adsorbed state are assumed to have no barrier. An atom joins or leaves a solid, with no barrier, as a bare adatom. On a flat face a lone one usually lies well above the solid, so the last ligand may leave more easily at a real step or island. A metal atom can also do so with one of the face's O, as at a kink, and in a further run with one halogen. Either can give etching, which may or may not be real. Where DFT's layers of a compound film's own elements, or of Al or Zn, gather into islands, atoms also pass straight between those and the solids, which can speed etching as well as growth, though a step's values are a lone adatom's. Other atoms first have to leave theirs.", "simulation": "Our own mean-field rate equations, with 15 sites a nm² and nothing fitted to measurements, ran from the clean face for up to 100 cycles. Residues can go on building up for thousands, so even a growth that isn't marked as still changing may later fall, or stop. By-products never return, one with a metal, Si or B but no C or H leaves no faster than its vapour pressure in that functional allows (where it isn't also a reactant, and the calculated solids and 100 Pa of O2 can make it up; RPBE's is often many powers of ten above the others', and can give false etching), and the face keeps its structure. In a cycle, residues stay on top and block the face, and a solid that their chemical potentials favour is only noted. The precursor was also run by itself, on the steps that all its cycles on this face share, and once more with its metal's carbides, nitrides, oxides and phosphides free to grow and one atomic layer of the film within reach. Any carbon of its own can also become graphite, with no barrier, in a third such run, and in no other. In those three its own O, and its N except on a nitride, are crowded as its other fragments are. No other solid has a surface of its own, so the model can miss the growth of an oxide that ends a real window. The cycles ended sooner only where they repeated exactly, or were very slow to integrate. Any others are marked as still changing if their deposit varied by over 5% plus 0.005 atoms a nm² in the last 30, unless they swing. A swing's mean can depend on the time steps. Si or B that nothing takes up stays adsorbed, so its dose limits itself by assumption. Bare foreign adatoms that are under 1e-20 a site name no solid, unless the face also holds islands of them, or bare carbon chains.", "crowding": "A fragment's binding weakens as in DFT's layers of it, or of one with the same two or more atoms other than H, and steeply beyond the densest, which a small cell can make too sharp for a large ligand. Any other, and NH3, is raised by the layer's spreading pressure times its van der Waals footprint, and if it's volatile by at most its binding. Any attraction in DFT's layers is left out, unless single atoms gather into islands. A gas with a calculated vapour pressure counts as volatile above 1e-4 Pa, a sharp switch that can itself start or stop the growth. Only this cycle's own layers lend their curves, so another cycle on this face may crowd the same fragment differently. A molecule that may lie on top of the layer takes almost no room, so one that evaporates slowly can pile up past a layer. A metal complex's saddle is raised as its reactants are, and any other by the mean of its two sides. There are no hydrogen bonds between unlike species, so NH3 and H2O are hindered too much. In 5678 of our rev-vdW-DF2 calculations of a fragment or a saddle in a layer of another, made after this rule was chosen, the mean rise was 0.52 eV, and 0.80 eV by this rule, whose mean error was 0.50 eV (77% of the rises' mean size). 40% of those layers were of O, CO, Cl or F, and 75% on pure metals. A full layer can jam, since a step's products need their whole size in it, which can give a false lack of growth. Growth can be very sensitive to those sizes: making one residue 7% smaller cut one cycle's a hundredfold, and giving fragments that differ only in H their own sizes, in place of one, moved some onsets by over 200 K, in several functionals alike. The model also assumes that H crowds only H, that bare metal atoms crowd only each other, that a co-reactant's own O, N, halogen, Si, B, Al or Zn species crowd only each other (but for O beside a halide or oxide precursor), and that all the rest crowd each other. In DFT's layers those groups do crowd each other. The assumption stands in for a real layer's defects and for reactions on top of it, so the groups' amounts can add up to more than a real face holds. One further run has a single group. Where a layer was calculated in two cells, and its lone fragment binds more strongly in the wider one than in the narrower, that gain is left out, as is any smaller repulsion."}, "checks_against_measurements": ["This model missed our pass mark against published processes (70% of each outcome right, and temperatures within 50 K, better than guessing their median and 75% in order). So did an earlier version, whose cases guided its changes. It ran at its own doses, on flat faces, and is fitted to no case, but wasn't built blind to any. Growth counted, self-limited or not, at any temperature that the paper tried, unless one foreign solid stayed favoured. The figures are rev-vdW-DF2's. Its new cases are too few for a pass. Of 6 processes that grew the metal, it grew it in 3, but all of those are just old cases with one more dose. In 6 that grew an oxide or a nitride, it grew no metal, but nothing else either. For 7 precursors, its temperatures of decomposition were a mean 219 K from the published ones (42% of the absolute temperature; +162 K with its sign), or 120 K (23%; +40 K) if their carbon can become graphite, against 85 K for guessing their median. Many of the published ones are only upper bounds, and one is disputed. On the old cases, which are no test of the changes, it grew the metal in 19 of the 24 that did (RPBE in 4, and rev-vdW-DF2 in 2 if every adsorbate crowds every other), and wrongly in 3 of the 11 that didn't. It was off by 78 K (16%; +58 K) in 18 lowest reported temperatures of growth, against 47 K for guessing, and by 267 K (50%; +255 K) in 8 of decomposition, or 126 K (24%; +37 K) with graphite, against 86 K. Temperatures outside 50 to 650 °C count as those ends, and without graphite 9 of the 15 precursors didn't decompose below 650 °C. Most of the processes that grew the metal burn the ligands of Ru, Rh or Ir, and none confirms the model's growth from a chloride, or of a silicide or an aluminide.", "Against the tabulated enthalpies of 26 whole reactions of 12 precursors (halides, carbonyls and RuO₄), for each molecule of precursor, the mean absolute error was 1.57 eV (47% of the mean size) in rev-vdW-DF2, 1.59 (47%) in r²SCAN+rVV10, 1.94 (57%) in optB88-vdW and 1.76 (52%) in RPBE. Every one was too far uphill in every method, so the methods' spread doesn't show this error. VASP repeated three of them in all but RPBE, and was a further 0.05 to 0.36 eV uphill (2% to 13% of the error). In rev-vdW-DF2, 93 differences between them of over 0.3 eV (5.1 on average) were 15% off, and 95% had the right sign. So rev-vdW-DF2 missed our pass mark (0.5 eV and 15%). For 3 that burn two precursors' ligands, the mean absolute error was 5.53 eV (8.9% of the mean size) in rev-vdW-DF2, 4.46 (7.1%) in r²SCAN+rVV10, 5.67 (9.1%) in optB88-vdW and 4.88 (7.8%) in RPBE. So rev-vdW-DF2 missed our pass mark (the same).", "Against 15 barriers of small molecules on Ru, Rh, Ir and NiAl, derived from measurements (three are those of functionals that match molecular beams, one of them RPBE), the mean absolute error was 0.41 eV (46% of the mean size) in rev-vdW-DF2, 0.50 (55%) in r²SCAN+rVV10, 0.35 (39%) in optB88-vdW and 0.16 (18%) in RPBE. On average rev-vdW-DF2 put the 7 from the gas 0.56 eV (77%) too low, the 5 splittings on the surface 0.29 eV (31%) too low and the 3 recombinations 0.28 eV (22%) too high. In rev-vdW-DF2, 29 differences between them of over 0.2 eV (0.87 on average) were 58% off, and 86% had the right sign. So rev-vdW-DF2 missed our pass mark (0.2 eV and 25%, with differences under 50% off and 85% right in sign). RPBE met it. Trends between faces are barely tested. No measured case had a halogen, a precursor or a large ligand, or was on Mo or a silicide.", "Against 9 binding energies of H, O and small molecules on Ru, Rh and Ir, derived from measurements, the mean absolute error was 0.33 eV (29% of the mean size) in rev-vdW-DF2, 0.49 (43%) in r²SCAN+rVV10, 0.33 (29%) in optB88-vdW and 0.29 (25%) in RPBE. In rev-vdW-DF2, all of them were too strong. RPBE's error is mostly that of NH₃ and two alkanes, which it binds too weakly or not at all. In rev-vdW-DF2, 7 differences between them of over 0.2 eV (0.61 on average) were 25% off, and 100% had the right sign. So rev-vdW-DF2 missed our pass mark (0.2 eV and 25%, with differences under 50% off and 85% right in sign). Trends between faces are barely tested. No measured case had a halogen, a precursor or a large ligand, or was on Mo or a compound."], "this_network": {"fragments": 70, "steps": {"with a saddle": 91, "with no saddle on their lowest proposed path": 3, "with an estimated top": 2, "dropped, since a fragment of theirs falls apart by itself": 5}, "layers": 13}, "how_steps_are_given": "Each functional's list is the reaction energy and the barrier (electronic, in eV), and log10 of the rate constant per second at 200, 300 and 400 °C. All are for the bare face, and count from reactants that lie apart, so crowding changes them. A rate is the constant times each reactant's coverage, and a landing's is for one site at its dose's pressure. The bonds and the prefactor are rev-vdW-DF2's, and the prefactor goes with the electronic barrier at 300 °C. The lists of fastest steps rank only scissions, chosen transfers and desorption, and not additions or most other reverse steps, which may be faster.", "cycle": {"simulation": "rev-vdW-DF2's at 400 °C", "outcome": "no growth of Ir, with solid Ir3Si5 favoured", "route": "A closed route for one unit of film, which doesn't run at any useful rate. It's pieced together from the commonest steps in any of that simulation's cycles, with a preference for taking up a co-reactant and for ordinary by-products.", "net": {"reaction": "Ir(acac)3(g) + 3/2 Si2H6(g) → Ir(s) + 3 SiH3OC(CH3)(CHC(CH3)(O))(g)", "electronic energy, and free energy at 200, 300 and 400 °C with each gas at 1 bar, in eV": {"rev-vdW-DF2": [-2.0, -2.59, -2.71, -2.83], "r²SCAN+rVV10": [-2.01, -2.6, -2.72, -2.84], "optB88-vdW": [-1.88, -2.46, -2.59, -2.71], "RPBE": [-1.78, -2.36, -2.48, -2.61]}, "agreement": "The functionals agree on the sign at 300 °C, where they differ by up to 0.24 eV, or 9% of its mean size.", "by_other_methods": {"about": "Enthalpy at 298 K, partly from measurement. The gases and the solid's free atoms are in each method, in Gaussians, with rev-vdW-DF2's vibrations. The atoms condense by their elements' measured enthalpies of sublimation (CRC Handbook, 2000), and a compound forms from its elements in rev-vdW-DF2. It has no spin–orbit coupling, whose lowering of a heavy atom would put deposition further downhill. No rate or simulation uses it. Against the tabulated enthalpies of 12 reductions of gaseous halides and oxides by H₂, the mean absolute error was 0.46 eV (20% of the mean size) in ωB97M-V, 0.55 (23%) in ωB97M(2) and 0.35 (15%) in CCSD(T). So ωB97M-V missed our pass mark (0.5 eV and 15%). On the 26 reactions by which the slabs' methods were checked, the mean absolute error was 0.72 eV (21% of the mean size) in ωB97M-V, 0.85 (25%) in ωB97M(2) and 0.32 (9.4%) in CCSD(T). On the 3 that burn ligands, the mean absolute error was 1.68 eV (2.7% of the mean size) in ωB97M-V, 1.68 (2.7%) in ωB97M(2) and 0.32 (2.1%) in CCSD(T) (on the 1 that gave a value). No scored case had Rh or Ir.", "enthalpy_at_25_°C_eV": {"ωB97M-V": -2.22, "ωB97M(2)": -1.46}}}, "doses": [{"dose": "Ir(acac)3", "sum": "Ir(acac)3(g) + 3 Si* + 9 H* → Ir(s) + 3 SiH3OC(CH3)(CHC(CH3)(O))(g)", "steps": [{"step": "Ir(acac)3(g) → Ir(acac)3*", "rev-vdW-DF2": [-3.22, 0.0, 3.6, 3.5, 3.5], "r²SCAN+rVV10": [-3.99, 0.0, 3.6, 3.5, 3.5], "optB88-vdW": [-3.32, 0.0, 3.6, 3.5, 3.5], "RPBE": [-0.34, 0.0, -1.5, -2.0, -2.4]}, {"step": "Ir(acac)3* → Ir(CH3C(O)CC(CH3)O)(acac)2* + H*", "rev-vdW-DF2": [-1.62, 0.65, 6.8, 7.7, 8.3], "r²SCAN+rVV10": [-1.89, 0.43, 9.2, 9.6, 10.0], "optB88-vdW": [-1.47, 0.77, 5.5, 6.7, 7.4], "RPBE": [-0.4, 1.73, -4.7, -1.8, 0.3], "bonds_at_the_saddle": "C–H 1.43 Å", "log10_prefactor": 13.4}, {"step": "Ir(CH3C(O)CC(CH3)O)(acac)2* → Ir(acac)2* + CH3C(O)CC(CH3)O*", "rev-vdW-DF2": [-2.15, 0.33, 10.1, 10.6, 10.9], "r²SCAN+rVV10": [-2.28, 0.32, 10.2, 10.7, 11.0], "optB88-vdW": [-1.93, 0.43, 9.0, 9.7, 10.2], "RPBE": [-2.61, 0.32, 10.1, 10.6, 11.0], "bonds_at_the_saddle": "Ir–O 3.10 Å", "log10_prefactor": 13.5}, {"step": "Ir(acac)2* → Ir(acac)* + acac*", "rev-vdW-DF2": [-0.45, 0.56, 7.2, 8.2, 9.0], "r²SCAN+rVV10": [-0.45, 0.6, 6.7, 7.8, 8.6], "optB88-vdW": [-0.4, 0.45, 8.3, 9.2, 9.8], "RPBE": [-0.79, 0.57, 7.0, 8.1, 8.8], "bonds_at_the_saddle": "Ir–O 3.47 Å", "log10_prefactor": 13.1}, {"step": "Ir(acac)* → Ir* + acac*", "rev-vdW-DF2": [-0.15, 0.61, 6.4, 7.6, 8.4], "r²SCAN+rVV10": [-0.11, 0.69, 5.6, 6.9, 7.8], "optB88-vdW": [-0.15, 0.56, 7.0, 8.0, 8.8], "RPBE": [-0.21, 0.55, 7.0, 8.1, 8.8], "bonds_at_the_saddle": "Ir–O 4.06 Å", "log10_prefactor": 12.9}, {"step": "CH3C(O)CC(CH3)O* + H* → acac*", "rev-vdW-DF2": [0.38, 0.94, 3.1, 4.9, 6.1], "r²SCAN+rVV10": [0.44, 1.02, 2.3, 4.2, 5.5], "optB88-vdW": [0.37, 0.94, 3.1, 4.9, 6.1], "RPBE": [0.48, 0.99, 2.5, 4.4, 5.7], "bonds_at_the_saddle": "C–H 1.49 Å", "log10_prefactor": 13.1}, {"step": "Si* + H* → SiH*", "times": "3", "rev-vdW-DF2": [0.36, 0.62, 6.4, 7.6, 8.4], "r²SCAN+rVV10": [0.36, 0.65, 6.1, 7.3, 8.2], "optB88-vdW": [0.31, 0.59, 6.7, 7.8, 8.6], "RPBE": [0.31, 0.6, 6.6, 7.7, 8.5], "bonds_at_the_saddle": "Si–H 1.59 Å", "log10_prefactor": 13.0}, {"step": "acac* + SiH* → SiHOC(CH3)(CHC(CH3)(O))*", "times": "3", "rev-vdW-DF2": [0.57, 1.09, 1.3, 3.3, 4.7], "r²SCAN+rVV10": [0.69, 1.25, -0.4, 1.9, 3.5], "optB88-vdW": [0.43, 1.0, 2.2, 4.1, 5.4], "RPBE": [0.79, 1.3, -1.0, 1.4, 3.1], "bonds_at_the_saddle": "O–Si 2.16 Å", "log10_prefactor": 12.9}, {"step": "SiHOC(CH3)(CHC(CH3)(O))* + 2 H* → SiH3OC(CH3)(CHC(CH3)(O))*, with no saddle by assumption", "times": "3", "note": "Many starts of SiH3OC(CH3)(CHC(CH3)(O))* fell apart as they relaxed on the learned potential PET-MAD, so the simulation lets it split and rejoin with no saddle, beside any path that has one. DFT didn't test that.", "reaction_energy_eV": {"rev-vdW-DF2": 2.98, "r²SCAN+rVV10": 3.36, "optB88-vdW": 2.75, "RPBE": 2.8}}, {"step": "SiH3OC(CH3)(CHC(CH3)(O))* → SiH3OC(CH3)(CHC(CH3)(O))(g)", "times": "3", "rev-vdW-DF2": [2.82, 2.82, -10.5, -5.3, -1.8], "r²SCAN+rVV10": [3.33, 3.33, -15.9, -9.8, -5.6], "optB88-vdW": [2.8, 2.8, -10.3, -5.2, -1.6], "RPBE": [1.03, 1.03, 8.5, 10.4, 11.6], "log10_prefactor": 19.4}, {"step": "Ir* → Ir(s)", "reaction_energy_eV": {"rev-vdW-DF2": -0.52, "r²SCAN+rVV10": -0.51, "optB88-vdW": -0.49, "RPBE": -0.47}}]}, {"dose": "Si2H6", "sum": "3/2 Si2H6(g) → 3 Si* + 9 H*", "steps": [{"step": "Si2H6(g) → SiH2* + SiH* + 3 H*", "times": "3/2", "note": "No minimum was found for Si2H6*, whose pieces stand for it.", "rev-vdW-DF2": [-7.18, 0.0, 5.0, 5.0, 4.9], "r²SCAN+rVV10": [-8.2, 0.0, 5.0, 5.0, 4.9], "optB88-vdW": [-6.75, 0.0, 5.0, 5.0, 4.9], "RPBE": [-5.92, 0.0, 5.0, 5.0, 4.9]}, {"step": "SiH2* → SiH* + H*", "times": "3/2", "rev-vdW-DF2": [-1.74, 0.06, 12.1, 12.2, 12.3], "r²SCAN+rVV10": [-2.03, 0.05, 12.3, 12.3, 12.4], "optB88-vdW": [-1.54, 0.11, 11.6, 11.8, 11.9], "RPBE": [-1.61, 0.14, 11.4, 11.6, 11.7], "bonds_at_the_saddle": "Si–H 1.55 Å", "log10_prefactor": 12.8}, {"step": "SiH* → Si* + H*", "times": "3", "rev-vdW-DF2": [-0.36, 0.26, 10.7, 11.1, 11.4], "r²SCAN+rVV10": [-0.36, 0.29, 10.4, 10.8, 11.2], "optB88-vdW": [-0.31, 0.29, 10.4, 10.9, 11.2], "RPBE": [-0.31, 0.3, 10.3, 10.8, 11.1], "bonds_at_the_saddle": "Si–H 1.59 Å", "log10_prefactor": 13.4}]}]}, "competing_reactions": {"fastest_steps_of_each_reactant_and_ligand": {"Ir(acac)3*": [{"step": "Ir(acac)3* → Ir(CH3C(O)CC(CH3)O)(acac)2* + H*", "values": "as above"}, {"step": "Ir(acac)3* → Ir(acac)2* + acac*", "note": "Its top is the highest of several saddles.", "rev-vdW-DF2": [-3.38, 1.22, 1.1, 3.3, 4.9], "r²SCAN+rVV10": [-3.73, 1.22, 1.1, 3.3, 4.9], "optB88-vdW": [-3.03, 1.21, 1.3, 3.4, 4.9], "RPBE": [-2.54, 1.51, -2.0, 0.7, 2.7], "bonds_at_the_saddle": "Ir–O 2.03 Å", "log10_prefactor": 14.0}, {"step": "Ir(acac)3* + H* → Ir(acac)2* + Hacac*", "note": "Its top isn't a converged saddle, but is held where a learned potential's was.", "rev-vdW-DF2": [-2.79, 2.12, -7.9, -4.0, -1.3], "r²SCAN+rVV10": [-3.06, 2.26, -9.3, -5.2, -2.3], "optB88-vdW": [-2.45, 2.12, -7.8, -3.9, -1.2], "RPBE": [-1.86, 2.52, -12.1, -7.5, -4.3], "log10_prefactor": 14.7}, {"step": "Ir(acac)3* → Ir(acac)3(g)", "rev-vdW-DF2": [3.22, 3.22, -12.7, -6.7, -2.6], "r²SCAN+rVV10": [3.99, 3.99, -20.8, -13.5, -8.3], "optB88-vdW": [3.32, 3.32, -13.8, -7.6, -3.3], "RPBE": [0.34, 0.34, 13.0, 13.1, 13.1], "log10_prefactor": 21.6}], "acac*": [{"step": "acac* → CH3C(O)CC(CH3)O* + H*", "rev-vdW-DF2": [-0.38, 0.55, 8.3, 9.2, 9.8], "r²SCAN+rVV10": [-0.44, 0.57, 8.1, 9.0, 9.7], "optB88-vdW": [-0.37, 0.57, 8.2, 9.1, 9.7], "RPBE": [-0.48, 0.51, 8.8, 9.6, 10.1], "bonds_at_the_saddle": "C–H 1.49 Å", "log10_prefactor": 14.1}, {"step": "acac* → CH3C(CH)O* + CH3CO*", "rev-vdW-DF2": [-0.55, 0.65, 6.5, 7.7, 8.5], "r²SCAN+rVV10": [-0.6, 0.68, 6.2, 7.4, 8.3], "optB88-vdW": [-0.56, 0.64, 6.7, 7.8, 8.6], "RPBE": [-0.72, 0.66, 6.5, 7.6, 8.5], "bonds_at_the_saddle": "C–C 2.10 Å", "log10_prefactor": 13.4}]}, "the_precursor_alone": {"about": "One dose and purge of the precursor on the clean face at 400 °C, in rev-vdW-DF2's simulation.", "gases_given_off_less_taken_up_per_nm2": {"H2(g)": 8.7, "CO(g)": 5.0, "Ir(acac)3(g)": -0.83}, "left_on_each_nm2": {"C2*": 3.7}, "one_of_its_routes": "Ir(acac)3(g) → Ir(s) + 6 CO(g) + 21/2 H2(g) + 9/2 C2*", "steps": [{"step": "Ir(acac)3(g) → Ir(acac)3*", "values": "as above"}, {"step": "Ir(acac)3* → Ir(CH3C(O)CC(CH3)O)(acac)2* + H*", "values": "as above"}, {"step": "Ir(CH3C(O)CC(CH3)O)(acac)2* → Ir(acac)2* + CH3C(O)CC(CH3)O*", "values": "as above"}, {"step": "Ir(acac)2* → Ir(acac)* + acac*", "values": "as above"}, {"step": "Ir(acac)* → Ir(CH3C(O)CC(CH3)O)* + H*", "rev-vdW-DF2": [-0.35, 0.76, 6.5, 7.7, 8.6], "r²SCAN+rVV10": [-0.42, 0.81, 5.9, 7.3, 8.2], "optB88-vdW": [-0.22, 0.8, 6.1, 7.4, 8.3], "RPBE": [-0.04, 0.56, 8.6, 9.5, 10.1], "bonds_at_the_saddle": "C–H 1.51 Å", "log10_prefactor": 14.4}, {"step": "Ir(CH3C(O)CC(CH3)O)* → Ir* + CH3C(O)CC(CH3)O*", "note": "Its lowest proposed path only rose, with no saddle, so the barrier is a lower bound for that path.", "rev-vdW-DF2": [-0.19, 0.52, 6.5, 7.5, 8.3], "r²SCAN+rVV10": [-0.13, 0.63, 5.4, 6.6, 7.5], "optB88-vdW": [-0.3, 0.39, 7.9, 8.7, 9.3], "RPBE": [-0.65, 0.05, 11.5, 11.7, 11.8], "log10_prefactor": 12.2}, {"step": "acac* → CH3C(O)CC(CH3)O* + H*", "values": "as above"}, {"step": "CH3C(O)CC(CH3)O* → CH3C(O)CC(CH2)O* + H*", "times": "3", "rev-vdW-DF2": [-0.12, 0.86, 4.5, 5.8, 6.7], "r²SCAN+rVV10": [-0.32, 0.89, 4.1, 5.5, 6.5], "optB88-vdW": [0.01, 0.89, 4.2, 5.6, 6.6], "RPBE": [0.61, 1.15, 1.4, 3.2, 4.6], "bonds_at_the_saddle": "C–H 1.93 Å", "log10_prefactor": 13.4}, {"step": "CH3C(O)CC(CH2)O* → CH3C(O)CC(CH)O* + H*", "times": "3", "rev-vdW-DF2": [-0.3, 0.63, 7.4, 8.3, 9.0], "r²SCAN+rVV10": [-0.48, 0.54, 8.4, 9.1, 9.7], "optB88-vdW": [-0.16, 0.77, 5.9, 7.1, 8.0], "RPBE": [-0.13, 0.81, 5.5, 6.8, 7.7], "bonds_at_the_saddle": "C–H 1.43 Å", "log10_prefactor": 13.9}, {"step": "CH3C(O)CC(CH)O* → CH2C(O)CC(CH)O* + H*", "times": "3", "rev-vdW-DF2": [-0.44, 0.71, 6.0, 7.1, 7.9], "r²SCAN+rVV10": [-0.49, 0.65, 6.6, 7.6, 8.3], "optB88-vdW": [-0.41, 0.79, 5.1, 6.3, 7.2], "RPBE": [-0.4, 0.91, 3.8, 5.3, 6.3], "bonds_at_the_saddle": "C–H 1.37 Å", "log10_prefactor": 13.3}, {"step": "CH2C(O)CC(CH)O* → CH2C(O)CCO* + CH*", "times": "3", "rev-vdW-DF2": [-0.09, 1.33, 0.4, 2.8, 4.5], "r²SCAN+rVV10": [-0.07, 1.38, -0.2, 2.3, 4.1], "optB88-vdW": [-0.05, 1.35, 0.2, 2.6, 4.3], "RPBE": [-0.26, 1.31, 0.6, 3.0, 4.6], "bonds_at_the_saddle": "C–C 2.25 Å", "log10_prefactor": 14.5}, {"step": "CH2C(O)CCO* → CHC(O)CCO* + H*", "times": "3", "rev-vdW-DF2": [-0.11, 0.64, 8.2, 9.2, 9.9], "r²SCAN+rVV10": [-0.22, 0.67, 7.8, 8.9, 9.6], "optB88-vdW": [-0.02, 0.67, 7.8, 8.9, 9.6], "RPBE": [-0.21, 0.47, 10.0, 10.7, 11.2], "bonds_at_the_saddle": "C–H 1.48 Å", "log10_prefactor": 14.8}, {"step": "CHC(O)CCO* → CHC(C)O* + CO*", "times": "3", "rev-vdW-DF2": [-1.73, 0.51, 8.3, 9.2, 9.9], "r²SCAN+rVV10": [-1.87, 0.59, 7.5, 8.5, 9.3], "optB88-vdW": [-1.75, 0.46, 8.8, 9.6, 10.2], "RPBE": [-2.02, 0.45, 9.0, 9.8, 10.3], "bonds_at_the_saddle": "C–C 1.93 Å", "log10_prefactor": 13.7}, {"step": "CHC(C)O* → CCO* + CH*", "times": "3", "rev-vdW-DF2": [-0.02, 0.92, 4.3, 5.9, 7.1], "r²SCAN+rVV10": [-0.06, 0.97, 3.8, 5.5, 6.7], "optB88-vdW": [0.04, 0.9, 4.4, 6.1, 7.2], "RPBE": [0.0, 0.91, 4.3, 5.9, 7.1], "bonds_at_the_saddle": "C–C 2.20 Å", "log10_prefactor": 14.0}, {"step": "CCO* → CO* + C*", "times": "3", "rev-vdW-DF2": [-1.06, 0.35, 9.6, 10.2, 10.7], "r²SCAN+rVV10": [-1.23, 0.32, 9.9, 10.5, 10.9], "optB88-vdW": [-1.14, 0.31, 10.0, 10.6, 11.0], "RPBE": [-1.28, 0.14, 11.8, 12.0, 12.2], "bonds_at_the_saddle": "C–C 1.76 Å", "log10_prefactor": 13.3}, {"step": "CO* → CO(g)", "times": "6", "rev-vdW-DF2": [2.45, 2.45, -9.7, -5.3, -2.3], "r²SCAN+rVV10": [2.71, 2.71, -12.5, -7.6, -4.2], "optB88-vdW": [2.4, 2.4, -9.1, -4.8, -1.9], "RPBE": [2.14, 2.14, -6.4, -2.6, 0.1], "log10_prefactor": 16.2}, {"step": "CH* → C* + H*", "times": "3/2", "rev-vdW-DF2": [0.05, 0.94, 4.4, 6.0, 7.1], "r²SCAN+rVV10": [-0.08, 0.89, 4.9, 6.4, 7.4], "optB88-vdW": [0.09, 0.99, 3.9, 5.5, 6.7], "RPBE": [0.12, 0.99, 3.9, 5.5, 6.7], "bonds_at_the_saddle": "C–H 1.51 Å", "log10_prefactor": 14.2}, {"step": "CH* + C* → CHC*", "times": "9/2", "rev-vdW-DF2": [-0.23, 1.12, 1.4, 3.5, 4.9], "r²SCAN+rVV10": [-0.16, 1.18, 0.8, 3.0, 4.5], "optB88-vdW": [-0.19, 1.12, 1.4, 3.4, 4.9], "RPBE": [-0.15, 1.17, 0.9, 3.0, 4.5], "bonds_at_the_saddle": "C–C 2.28 Å", "log10_prefactor": 13.3}, {"step": "CHC* → C2* + H*", "times": "9/2", "rev-vdW-DF2": [0.2, 1.07, 3.0, 4.9, 6.1], "r²SCAN+rVV10": [0.09, 1.04, 3.3, 5.1, 6.3], "optB88-vdW": [0.26, 1.13, 2.4, 4.3, 5.7], "RPBE": [0.26, 1.14, 2.4, 4.3, 5.6], "bonds_at_the_saddle": "C–H 1.53 Å", "log10_prefactor": 14.3}, {"step": "2 H* → H2*, with no saddle by assumption", "times": "21/2", "note": "Many starts of H2* fell apart as they relaxed on the learned potential PET-MAD, so the simulation lets it split and rejoin with no saddle, beside any path that has one. DFT didn't test that.", "reaction_energy_eV": {"rev-vdW-DF2": 1.48, "r²SCAN+rVV10": 1.76, "optB88-vdW": 1.35, "RPBE": 1.31}}, {"step": "H2* → H2(g)", "times": "21/2", "rev-vdW-DF2": [0.06, 0.06, 11.6, 11.6, 11.5], "r²SCAN+rVV10": [0.07, 0.07, 11.5, 11.5, 11.4], "optB88-vdW": [0.07, 0.07, 11.4, 11.4, 11.4], "RPBE": [-0.02, 0.0, 12.4, 12.2, 12.1], "log10_prefactor": 12.1}, {"step": "Ir* → Ir(s)", "values": "as above"}]}, "by_thermodynamics": {"about": "Each reactant's most favourable overall reaction by itself or with the film, whatever its rate, among the calculated solids and this network's gases, by rev-vdW-DF2's free energy at 300 °C.", "Ir(acac)3": {"reaction": "Ir(acac)3(g) → Ir(s) + 27/4 C(s) + 3 CO2(g) + 21/4 CH4(g)", "electronic energy, and free energy at 200, 300 and 400 °C with each gas at 1 bar, in eV": {"rev-vdW-DF2": [-4.68, -9.81, -10.78, -11.72], "r²SCAN+rVV10": [-4.52, -9.65, -10.61, -11.55], "optB88-vdW": [-4.56, -9.69, -10.65, -11.59], "RPBE": [-5.51, -10.64, -11.61, -12.55]}, "agreement": "The functionals agree on the sign at 300 °C, where they differ by up to 1.00 eV, or 9% of its mean size."}, "Si2H6": {"reaction": "6 Ir(s) + Si2H6(g) → 2 Ir3Si(s) + 3 H2(g)", "electronic energy, and free energy at 200, 300 and 400 °C with each gas at 1 bar, in eV": {"rev-vdW-DF2": [-3.38, -4.38, -4.56, -4.74], "r²SCAN+rVV10": [-3.64, -4.63, -4.82, -5.0], "optB88-vdW": [-3.03, -4.03, -4.21, -4.39], "RPBE": [-3.05, -4.04, -4.22, -4.41]}, "agreement": "The functionals agree on the sign at 300 °C, where they differ by up to 0.61 eV, or 14% of its mean size."}}, "decomposition_in_the_gas": {"method": "Single points in Gaussian bases in our DFT code, on PBE0-D3(BJ) structures, for the single steps that a search with the learned potential OrbMol-v2 found likeliest. Saddles have transition-state theory's rates, and bonds that break without one a ceiling, from rejoining at every collision. The rates are for 10 Pa of the vapour in 100 Pa of N2, and are forward ones alone, so less is lost where the products rejoin. Surfaces, chains and routes of several steps aren't counted, and can be far faster. Against 5 measured rates of silanes' and aluminium alkyls' eliminations at high pressure, the rates were off by a mean factor of 18.1 in ωB97M-V, 19.8 in PBE0-D3(BJ) and 86.0 in r²SCAN-D4. As free-energy barriers, in ωB97M-V, 8 differences between them of over 0.2 eV (0.68 on average) were 29% off, and 100% had the right sign. So ωB97M-V missed our pass mark (tenfold, with differences under 50% off and 85% right in sign). No transition metal's rate was checked, nor the slowing at low pressure. These rates aren't in the simulation.", "Ir(acac)3": {"fastest_at_400_°C": "Ir(acac)3 → Ir(acac)2 + acac", "log10 of a ceiling on the calculated channels' forward rate per second at 200, 300 and 400 °C": {"ωB97M-V": [-12.3, -6.2, -2.0], "PBE0-D3(BJ)": [-11.5, -5.6, -1.4], "r²SCAN-D4": [-12.6, -6.5, -2.2], "ωB97M(2)": [-14.3, -7.9, -3.4]}}, "Si2H6": {"fastest_at_400_°C": "Si2H6 → SiH4 + SiH2", "doubts": ["Some of these results are doubtful; see the notes after them."], "log10 of the calculated channels' forward rate per second at 200, 300 and 400 °C": {"ωB97M-V": [-7.6, -3.8, -1.2], "PBE0-D3(BJ)": [-9.8, -5.4, -2.5], "r²SCAN-D4": [-9.9, -5.5, -2.6], "ωB97M(2)": [-8.0, -4.1, -1.5], "CCSD(T)": [-8.0, -4.1, -1.5]}, "notes_on_the_results": {"doubts": ["This molecule is one of the check's. At 327 °C and high pressure, ωB97M-V's rate for single molecules is 25 times too fast."]}}}}, "simulated_growth": {"about": "Simulated every 25 °C. Growth is the metal's atoms a nm² in the last cycle, and counts from 0.15. It's unlimited, as in chemical vapour deposition, if it's over 30 or if a dose of the precursor by itself still deposits over a quarter as much after 200 to 1,900 s of it, on the shared steps, which lack any traps or routes that this cycle's add. That deposit may then still be changing, by tenfold or more. What one reactant deposits otherwise is named at about that share, and etching is a net loss of the metal. Such rates assume an endless supply of gas. Self-limited growth needn't be saturated, since the cycle may clear the residues that stop a reactant by itself. A window is where growth is self-limited, the metal's share of the deposit is within 9 at.% of the film's, the precursor doesn't go on depositing with its residues, and no foreign solid is named. One is named only if it's favoured at the end of every dose (in unlimited growth, of the precursor's), among the elements and the incomplete set of compounds, nearly all binary, that were calculated. The face also has to hold over one atom a nm² of each of its foreign elements, even if only in whole ligands, so a solid may be favoured within a window too. Of several, the one that gains most for each of its atoms is named, though another may be more stable. All four functionals put every checked deposition from a halide, a carbonyl or RuO4 too far uphill, by about half of its enthalpy's mean size, so a lack of growth, or etching, may be false even where they agree.", "doubt": "In the model all sites are alike, and each fragment and top has the best place that was found, so on this face every site can act as the step's edge, and the terraces have no paths of their own. The precursor's carbon has no sink in the model's main runs, so any that stays shuts the face, and limits the growth by assumption. A lack of deposition by the precursor alone, or a window's upper end, is therefore no sign that it's stable. In the other limit, if its carbon can also become graphite with no barrier, which may be too easy, the precursor alone first goes on depositing at 250 °C in rev-vdW-DF2. Only bare C atoms and chains become graphite, so any other fragments can jam the face, and delay that by over 100 K.", "rev-vdW-DF2": {"outcomes": {"50 °C": "no growth of Ir, with solid SiC favoured", "75 °C": "no growth of Ir, with solid Ir3Si4 favoured", "100 °C": "no growth of Ir, with solid Ir3Si5 favoured", "125 °C": "no growth of Ir, with solid Ir3Si4 favoured", "150 to 650 °C": "no growth of Ir, with solid Ir3Si5 favoured"}, "°C": [100, 150, 200, 250, 300, 350, 400], "Ir in a cycle": [0, 0, 0, 0, 0, 0, 0], "Ir from the precursor alone, with no sink for its carbon": [0, 0, 0, 0, 0, 0, 0], "Ir from the precursor alone, if its residues can form solids, and its carbon graphite, with no barrier": [0, 0, 0.024, 0.55, 4.5, 26, 120], "C left in broken ligands by its first dose": [14, 14, 12, 8.1, 7.8, 7.7, 7.5], "at_400_°C_where_the_cycles_give_no_growth": {"left_on_each_nm2": {"Si*": 17, "C2*": 4.4}, "most_limiting_step": "The face is still slowly filling with C, of which the doses remove less than they bring."}}, "r²SCAN+rVV10": {"outcomes": {"50 to 75 °C": "no growth of Ir, with solid SiC favoured", "100 °C": "no growth of Ir, with solid Ir3Si5 favoured", "125 °C": "no growth of Ir, with solid Ir3Si4 favoured", "150 to 650 °C": "no growth of Ir, with solid Ir3Si5 favoured"}, "°C": [100, 150, 200, 250, 300, 350, 400], "Ir in a cycle": [0, 0, 0, 0, 0, 0, 0], "Ir from the precursor alone, with no sink for its carbon": [0, 0, 0, 0, 0, 0, 0], "Ir from the precursor alone, if its residues can form solids, and its carbon graphite, with no barrier": [0, 0, 0.011, 0.15, 1.6, 13, 79], "C left in broken ligands by its first dose": [12, 14, 14, 12, 9.7, 11, 11], "at_400_°C_where_the_cycles_give_no_growth": {"left_on_each_nm2": {"Si*": 17, "C2*": 5.5}, "most_limiting_step": "The face is still slowly filling with C, of which the doses remove less than they bring."}}, "optB88-vdW": {"outcomes": {"50 to 275 °C": "no growth of Ir, with solid SiC favoured", "300 to 350 °C": "no growth of Ir, with solid Ir3Si4 favoured", "375 °C": "no growth of Ir, with solid Ir3Si5 favoured", "400 °C": "no growth of Ir, with solid Ir3Si4 favoured", "425 °C": "no growth of Ir, with solid Ir3Si5 favoured", "450 °C": "no growth of Ir, with solid Ir3Si4 favoured", "475 to 550 °C": "no growth of Ir, with solid Ir3Si5 favoured", "575 °C": "no growth of Ir, with solid Ir3Si4 favoured", "600 °C": "no growth of Ir, with solid Ir3Si5 favoured", "625 °C": "no growth of Ir, with solid Ir3Si4 favoured", "650 °C": "no growth of Ir, with solid Ir3Si5 favoured"}, "°C": [100, 150, 200, 250, 300, 350, 400], "Ir in a cycle": [0, 0, 0, 0, 0, 0, 0], "Ir from the precursor alone, with no sink for its carbon": [0, 0, 0, 0, 0, 0, 0], "Ir from the precursor alone, if its residues can form solids, and its carbon graphite, with no barrier": [0, 0.0056, 0.042, 0.84, 7.5, 50, 230], "C left in broken ligands by its first dose": [14, 14, 12, 8.3, 8.0, 7.7, 7.4], "at_400_°C_where_the_cycles_give_no_growth": {"left_on_each_nm2": {"Si*": 17, "C2*": 4.5}, "most_limiting_step": "The face is still slowly filling with C, of which the doses remove less than they bring."}}, "RPBE": {"outcomes": {"50 to 650 °C": "no growth of Ir, with solid Ir3Si4 favoured"}, "°C": [100, 150, 200, 250, 300, 350, 400], "Ir in a cycle": [0, 0, 0, 0, 0, 0, 0], "Ir from the precursor alone, with no sink for its carbon": [0, 0, 0, 0, 0, 0, 0], "Ir from the precursor alone, if its residues can form solids, and its carbon graphite, with no barrier": [0, 0, 0, 0, 0, 0, 0], "C left in broken ligands by its first dose": [0, 0, 0, 0, 0, 0, 0], "at_400_°C_where_the_cycles_give_no_growth": {"left_on_each_nm2": {"Si*": 16}}}, "rev-vdW-DF2, if every adsorbate crowds every other": {"50 to 200 °C": "no growth of Ir, with solid C favoured", "225 to 650 °C": "no growth of Ir, with solid IrSi favoured"}}, "one_simulated_cycle": {"about": "Cycle 100 of rev-vdW-DF2's simulation at 400 °C, on each nm². Only the largest amounts are given.", "doses": [{"dose": "Ir(acac)3", "gases_given_off_less_taken_up": {}, "left_after_its_purge": {"Si*": 17, "C2*": 4.4}}, {"dose": "Si2H6", "gases_given_off_less_taken_up": {}, "left_after_its_purge": {"Si*": 17, "C2*": 4.4}}]}, "simulated_window_up_to_400_°C": {"rev-vdW-DF2": "none", "r²SCAN+rVV10": "none", "optB88-vdW": "none", "RPBE": "none", "agreement": "No functional has one.", "rev-vdW-DF2, if every adsorbate crowds every other": "none"}}